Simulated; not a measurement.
{"material": "amorphous SiO₂/largely crystalline HfO₂ with an oxide layer of 75% Ga and 25% Pr", "family": "dipole layers between amorphous silica and largely crystalline hafnia", "design": {"dopant": "Ga", "codopant": "Pr", "share": 25}, "added_cations_1e14_per_cm2": {"Ga": 5.44, "Pr": 1.81}, "method": "Learned potentials made this structure. NEP89 quenched the two films, and PET-MAD relaxed them, and then, with every mass set to 25 u, melted the middle of the stack at 5000 K, held it at 3200 K for 4.5 ps, cooled it to 1400 K in 9 ps and then to 100 K, and relaxed it. r²SCAN in our DFT code at 500 eV (PAW, Γ point, dipole correction) then relaxed it for up to 12 steps, towards 0.12 eV/Å. Atoms tagged 0 stayed where the potentials put them, and those tagged 2 moved as one body. The undoped stacks' and crystalline oxides' values were calculated beforehand in our DFT code, with the same PAW files. A threshold shift is the vacuum step of a blank, which is the same stack with a layer of HfO₂, less this stack's. The learned potential is poor for open 4f shells, so it melted La in place of Pr, and only the DFT relaxation tells the two apart. There Pr is trivalent, with its 4f electrons held in the core, so their levels are left out of the gap.", "check_against_measurements": "This method missed its check: for six elements, differences between mean shifts were 0.32 V off, where 0.25 was allowed and predicting no change gives 0.44. That supports a large change's direction, and not its size. The other quantities are unchecked. No measured shift was compared for Ga. No measured shift was compared for Pr.", "limits": "There is no silicon channel, gate metal or fixed charge, and the layer was put at the interface by hand. The potentials have no explicit long-range electrostatics. PET-MAD's energies favour large dipoles more than r²SCAN's do, so it probably exaggerates differences between layers. The slab's free faces can set its gap. The melt's height is fixed by an assumed volume for each oxide, which the added thickness mostly repeats.", "note": "This is one small glass. Its step scatters from glass to glass by 0.6 to 1.2 V, depending on the layer, so only the mean of many is a prediction. A state's shares are as our DFT code divides it among the atoms, and another division would give other shares.", "caution": "Some of these results are doubtful; see the notes after them.", "zero_of_the_shifts": "The blank only adds HfO₂ to HfO₂, which should shift nothing, yet its vacuum step lies 0.26 ± 0.05 V from that of the stack with no layer, for an unknown cause. So the zero of these shifts is unsure by about that much, and those from the blank were mostly more negative than the measured ones. This layer's mean shift is negative from the blank and positive from the stack with no layer, so the calculation doesn't show which way it moves a threshold.", "threshold_shift_of_all_cells_V": {"mean": -0.034, "standard_error": 0.068, "cells": 127, "mean_from_the_stack_with_no_layer": 0.227}, "r2SCAN": {"vacuum_step_hafnia_less_silica_eV": -1.266, "slab_gap_eV": 4.085, "highest_filled_state_shares": {"O": 0.96, "Si": 0.0, "Hf": 0.04, "Pr": 0.0, "Ga": 0.0}, "lowest_empty_state_shares": {"O": 0.5, "Si": 0.0, "Hf": 0.29, "Pr": 0.04, "Ga": 0.17}, "threshold_shift_V": -0.227, "largest_force_left_eV_per_angstrom": 0.077, "dopants": {"Ga": {"effective_coordination_number": 4.22, "oxygen_bond_angstrom": 1.874, "share_of_its_oxygens_on_Si": 0.05, "share_of_its_oxygens_on_Hf": 0.86}, "Pr": {"effective_coordination_number": 5.15, "oxygen_bond_angstrom": 2.414, "share_of_its_oxygens_on_Si": 0.2, "share_of_its_oxygens_on_Hf": 0.6}}, "Si_O_Si_bridges": 46, "oxygens_on_one_Si": 4, "O_O_bonds": 0}, "HSE06_on_that_structure": {"vacuum_step_hafnia_less_silica_eV": -1.381, "slab_gap_eV": 5.181}, "structure_from_the_learned_potentials": {"cell_angstrom": [10.5, 10.5, 29.0], "elements": "O Si Si O O Si Si O O Si O O Si O O O O O Si O O O O O O O O O Si O O Si O O O Si Si O O O Si O O O Si O O Si O O Si Si Si O Si O O O O Si O O Si Si Si O Si Si O O O O Hf Hf O Hf Hf O O O Hf Hf O O O O O O O O O O Hf O O O Hf Hf Hf O O O O O O Hf O Hf O O O O O O O O O Hf Hf Hf O O O Hf O O O Hf O O Hf Hf Hf O O Hf O O Hf O O Hf O Hf O O Pr O Pr O O O O Ga O Ga O O O Ga Ga Ga O Ga", "tags": "10001011111010010011000010101010111011110000100001011100011010100010011012111211221212221212222112122111222112121122222121111112121121222211112211111111111111111111", "positions_angstrom": [[10.242, 10.419, 10.254], [2.773, 7.508, 6.202], [5.548, 6.995, 7.006], [3.584, 1.217, 7.947], [2.586, 1.293, 10.233], [3.217, 6.475, 8.712], [0.046, 4.903, 10.652], [3.026, 2.674, 12.334], [4.545, 10.1, 10.014], [4.731, 9.79, 11.633], [8.275, 2.55, 9.291], [2.497, 7.604, 7.801], [2.464, 1.234, 11.854], [8.548, 8.969, 6.044], [0.393, 4.509, 6.78], [0.144, 9.251, 12.915], [6.854, 7.806, 7.518], [10.115, 5.268, 9.143], [3.993, 1.026, 9.472], [4.93, 8.248, 11.914], [9.142, 8.653, 8.614], [6.147, 5.694, 6.244], [2.276, 0.732, 5.814], [8.913, 0.657, 7.581], [1.415, 4.053, 10.814], [10.33, 0.14, 5.436], [0.904, 1.086, 12.262], [8.212, 4.478, 7.488], [10.283, 10.455, 11.905], [4.796, 1.503, 5.664], [9.254, 4.125, 11.254], [2.027, 4.667, 6.734], [2.846, 6.688, 10.262], [8.729, 0.171, 12.334], [5.156, 2.098, 9.899], [0.05, 9.358, 9.034], [5.354, 3.693, 9.676], [3.442, 0.033, 12.354], [6.085, 0.038, 12.191], [2.111, 7.83, 12.461], [6.69, 4.342, 6.945], [7.545, 0.778, 5.32], [4.416, 7.71, 6.049], [2.776, 3.269, 6.324], [7.405, 0.653, 11.534], [5.593, 3.934, 8.087], [2.401, 5.958, 5.766], [9.656, 5.201, 7.596], [9.346, 6.672, 6.985], [7.457, 2.256, 11.757], [8.824, 0.057, 6.049], [2.895, 4.078, 11.505], [1.562, 7.337, 11.028], [0.972, 8.351, 9.924], [1.202, 10.078, 6.142], [2.55, 5.073, 8.222], [4.798, 6.534, 8.366], [0.352, 6.302, 11.383], [4.04, 4.317, 10.359], [6.364, 1.635, 6.077], [6.666, 4.305, 10.444], [6.475, 1.238, 7.66], [7.966, 3.34, 10.688], [3.366, 1.736, 6.431], [7.773, 1.135, 8.643], [0.888, 9.844, 7.732], [1.245, 8.371, 13.757], [8.456, 7.984, 7.31], [6.737, 3.186, 5.832], [3.184, 5.17, 12.65], [7.459, 0.231, 9.947], [1.851, 8.677, 5.548], [4.512, 8.717, 19.515], [4.544, 2.226, 23.254], [9.736, 1.932, 19.383], [6.199, 0.973, 18.171], [1.023, 3.159, 19.525], [2.793, 1.078, 23.678], [7.644, 7.554, 17.787], [4.78, 7.693, 17.726], [2.79, 10.144, 22.151], [6.296, 10.142, 22.149], [1.278, 1.717, 17.952], [4.543, 3.479, 21.672], [6.217, 7.496, 19.928], [6.296, 8.769, 23.619], [9.794, 8.768, 23.63], [8.054, 8.731, 21.667], [5.306, 8.468, 15.01], [2.791, 6.33, 23.679], [2.867, 7.336, 19.597], [4.544, 0.754, 21.863], [9.791, 4.888, 22.155], [8.043, 6.007, 21.859], [6.294, 1.077, 23.677], [9.815, 9.678, 19.901], [8.148, 3.201, 19.61], [4.543, 7.477, 23.251], [0.135, 3.69, 16.283], [1.035, 8.731, 21.667], [8.046, 3.481, 21.67], [10.426, 7.262, 18.737], [6.388, 4.728, 19.805], [6.26, 9.971, 19.903], [1.042, 0.758, 21.862], [2.79, 4.89, 22.157], [4.542, 6.004, 21.864], [1.147, 8.468, 19.619], [9.752, 9.162, 16.581], [6.295, 3.519, 23.625], [9.67, 5.545, 16.446], [8.045, 0.758, 21.859], [4.301, 5.023, 18.041], [9.754, 4.421, 20.009], [1.042, 3.48, 21.675], [2.789, 8.77, 23.619], [6.293, 6.329, 23.678], [8.045, 2.224, 23.252], [6.293, 4.891, 22.154], [10.129, 0.341, 17.895], [4.544, 8.729, 21.667], [8.654, 3.627, 15.148], [2.72, 4.623, 20.027], [6.132, 6.262, 18.35], [1.216, 4.396, 17.913], [3.61, 6.417, 14.939], [9.819, 1.703, 16.357], [8.045, 7.477, 23.25], [7.614, 2.664, 17.759], [9.789, 3.517, 23.628], [7.918, 8.765, 19.449], [0.126, 7.339, 16.672], [1.04, 7.478, 23.251], [2.83, 9.889, 20.099], [9.79, 6.325, 23.679], [9.793, 10.139, 22.152], [9.793, 1.074, 23.68], [1.041, 6.005, 21.863], [4.54, 3.408, 19.543], [7.472, 6.744, 14.547], [4.865, 2.527, 17.664], [3.602, 8.071, 15.94], [2.793, 3.519, 23.63], [1.042, 2.224, 23.257], [4.572, 3.91, 14.867], [2.09, 6.991, 17.061], [7.473, 8.972, 15.719], [6.237, 2.139, 19.846], [5.355, 6.678, 13.376], [7.978, 10.322, 18.118], [1.383, 9.729, 18.051], [2.278, 9.073, 14.813], [4.378, 10.362, 18.079], [8.024, 2.129, 16.009], [2.964, 2.138, 19.724], [5.075, 3.975, 16.551], [6.777, 0.813, 16.023], [6.611, 5.053, 16.721], [1.451, 3.962, 14.974], [2.714, 0.636, 18.594], [2.991, 4.711, 14.432], [2.564, 5.793, 18.474], [0.438, 7.303, 14.647], [8.031, 5.338, 15.517]]}, "structure_after_r2SCAN": {"cell_angstrom": [10.5, 10.5, 29.0], "elements": "O Si Si O O Si Si O O Si O O Si O O O O O Si O O O O O O O O O Si O O Si O O O Si Si O O O Si O O O Si O O Si O O Si Si Si O Si O O O O Si O O Si Si Si O Si Si O O O O Hf Hf O Hf Hf O O O Hf Hf O O O O O O O O O O Hf O O O Hf Hf Hf O O O O O O Hf O Hf O O O O O O O O O Hf Hf Hf O O O Hf O O O Hf O O Hf Hf Hf O O Hf O O Hf O O Hf O Hf O O Pr O Pr O O O O Ga O Ga O O O Ga Ga Ga O Ga", "tags": "10001011111010010011000010101010111011110000100001011100011010100010011012111211221212221212222112122111222112121122222121111112121121222211112211111111111111111111", "positions_angstrom": [[10.24, 10.462, 10.206], [2.773, 7.508, 6.202], [5.548, 6.995, 7.006], [3.584, 1.217, 7.947], [2.58, 1.25, 10.229], [3.217, 6.475, 8.712], [0.01, 4.868, 10.645], [3.001, 2.67, 12.298], [4.578, 10.1, 9.976], [4.751, 9.743, 11.583], [8.253, 2.549, 9.303], [2.497, 7.604, 7.801], [2.488, 1.197, 11.851], [8.548, 8.969, 6.044], [0.393, 4.509, 6.78], [-0.052, 9.148, 12.745], [6.854, 7.806, 7.518], [10.115, 5.268, 9.143], [3.993, 1.018, 9.467], [4.893, 8.191, 11.785], [9.142, 8.653, 8.614], [6.147, 5.694, 6.244], [2.276, 0.732, 5.814], [8.913, 0.657, 7.581], [1.348, 3.964, 10.74], [10.33, 0.14, 5.436], [0.944, 0.988, 12.288], [8.212, 4.478, 7.488], [10.256, 10.468, 11.848], [4.796, 1.503, 5.664], [9.204, 4.117, 11.256], [2.027, 4.667, 6.734], [2.828, 6.694, 10.248], [8.74, 0.317, 12.306], [5.138, 2.103, 9.901], [0.05, 9.358, 9.034], [5.321, 3.697, 9.666], [3.505, 0.028, 12.332], [6.126, -0.058, 12.187], [2.048, 7.866, 12.433], [6.69, 4.342, 6.945], [7.545, 0.778, 5.32], [4.416, 7.71, 6.049], [2.776, 3.269, 6.324], [7.379, 0.674, 11.512], [5.593, 3.934, 8.087], [2.401, 5.958, 5.766], [9.656, 5.201, 7.596], [9.346, 6.672, 6.985], [7.323, 2.278, 11.736], [8.824, 0.057, 6.049], [2.818, 4.046, 11.44], [1.534, 7.312, 11.009], [0.936, 8.334, 9.921], [1.202, 10.078, 6.142], [2.55, 5.073, 8.222], [4.798, 6.534, 8.366], [0.354, 6.252, 11.385], [3.994, 4.309, 10.332], [6.364, 1.635, 6.077], [6.63, 4.326, 10.42], [6.475, 1.238, 7.66], [7.908, 3.351, 10.686], [3.366, 1.736, 6.431], [7.773, 1.135, 8.643], [0.888, 9.844, 7.732], [1.057, 8.366, 13.65], [8.456, 7.984, 7.31], [6.737, 3.186, 5.832], [2.974, 5.233, 12.512], [7.455, 0.227, 9.94], [1.851, 8.677, 5.548], [4.331, 8.81, 19.157], [4.342, 2.288, 22.822], [9.517, 2.055, 18.916], [5.991, 0.973, 17.774], [0.785, 3.292, 19.102], [2.591, 1.14, 23.246], [7.382, 7.595, 17.251], [4.459, 7.666, 17.472], [2.589, 10.205, 21.718], [6.095, 10.204, 21.716], [0.978, 1.984, 17.38], [4.342, 3.541, 21.24], [6.129, 7.558, 19.504], [6.094, 8.831, 23.186], [9.592, 8.83, 23.198], [7.853, 8.793, 21.235], [5.008, 8.481, 14.838], [2.59, 6.392, 23.247], [2.63, 7.386, 19.384], [4.342, 0.816, 21.431], [9.59, 4.95, 21.722], [7.842, 6.069, 21.427], [6.093, 1.139, 23.245], [9.654, 9.884, 19.531], [7.898, 3.291, 19.172], [4.342, 7.538, 22.818], [-0.077, 3.575, 15.997], [0.834, 8.792, 21.235], [7.844, 3.543, 21.238], [9.779, 7.569, 18.546], [6.172, 4.775, 19.384], [6.009, 10.04, 19.459], [0.841, 0.82, 21.429], [2.589, 4.952, 21.725], [4.341, 6.066, 21.432], [0.944, 8.553, 19.163], [9.51, 9.158, 16.196], [6.094, 3.58, 23.193], [9.389, 5.452, 16.208], [7.844, 0.819, 21.426], [4.069, 5.065, 17.669], [9.533, 4.508, 19.578], [0.841, 3.541, 21.242], [2.588, 8.832, 23.186], [6.092, 6.391, 23.245], [7.844, 2.286, 22.82], [6.092, 4.953, 21.722], [9.859, 0.45, 17.485], [4.343, 8.791, 21.235], [8.426, 3.63, 14.738], [2.527, 4.661, 19.64], [5.912, 6.328, 17.956], [1.016, 4.579, 17.545], [3.166, 6.522, 14.926], [9.518, 1.629, 15.863], [7.844, 7.538, 22.818], [7.384, 2.661, 17.328], [9.588, 3.578, 23.196], [7.886, 8.709, 18.99], [-0.293, 7.305, 16.441], [0.838, 7.54, 22.819], [2.618, 9.965, 19.653], [9.589, 6.387, 23.247], [9.592, 10.2, 21.72], [9.592, 1.135, 23.247], [0.84, 6.067, 21.431], [4.323, 3.44, 19.135], [7.259, 6.759, 14.227], [4.629, 2.537, 17.262], [3.318, 8.249, 15.791], [2.592, 3.581, 23.198], [0.841, 2.286, 22.824], [4.372, 4.156, 14.538], [1.617, 7.325, 17.097], [7.278, 9.032, 15.284], [6.026, 2.19, 19.425], [5.042, 6.637, 13.344], [7.784, 10.331, 17.722], [1.139, 9.957, 17.67], [1.971, 9.214, 14.683], [4.11, 10.362, 17.581], [7.752, 2.138, 15.553], [2.702, 2.192, 19.237], [4.883, 4.007, 16.212], [6.513, 0.813, 15.626], [6.402, 5.078, 16.365], [1.202, 3.903, 14.674], [2.483, 0.745, 18.102], [2.679, 4.83, 14.286], [2.381, 5.897, 18.181], [0.284, 7.235, 14.5], [7.83, 5.328, 15.169]]}, "notes_on_the_results": {"known_limit": "Where our DFT code holds a lanthanide's 4f shell in the core, it uses pslibrary's PAW files with an added f projector. That projector was set by agreement with VASP, so a repeat in VASP isn't wholly independent. "}, "run_times": ["melt and quench of 2 cells with the learned potential PET-MAD, 64 runs (164 atoms): 2,189 to 5,315 s each on 4 vCPUs (AMD EPYC, Intel Xeon).", "r²SCAN relaxation in our DFT code, 127 runs (164 atoms): 112 to 1,288 s each on 16 vCPUs (AMD EPYC, Intel Xeon).", "HSE06 single point in our DFT code, 4 runs (164 atoms): 423 to 804 s each on 16 vCPUs (AMD EPYC, Intel Xeon).", "r²SCAN relaxation in our DFT code (164 atoms): 599 s on 16 vCPUs (AMD EPYC)."]}